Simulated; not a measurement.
{"subject": "Diffusion of one Ta adatom on monolayer WSe₂", "series": ["Adatoms on monolayer WSe₂, in which the adatom changes", "Ta adatoms on free-standing monolayers, in which the monolayer changes"], "substrate": "The cell has W₁₆Se₃₂ and one adatom, in 13.20 × 13.20 Å at 60°, and is 18.8 Å high. The sheet is free-standing, with no atom held, and its unstrained r²SCAN+rVV10 lattice constant is 3.299 Å. The clean slab was relaxed in each semilocal method, also from one random shake, which found nothing lower by over 0.02 eV.", "method": {"r²SCAN+rVV10": "Plane-wave PAW in the DFT code, with a cutoff of 450 eV (the middle of a smooth one), 2 × 2 k-points centred on Γ, Gaussian smearing of 0.01 eV extrapolated to zero, and a dipole correction. Spin is collinear, with a free moment. Each site and saddle is converged to 0.03 eV/Å on DFT's own forces, and each saddle's DFT curvature along its path is negative or nearly zero, unless a doubt says otherwise. Forces had an SCF tolerance of 1e-6 eV an atom, which is looser than the default. Each energy had the default, and the program's search for lower electronic states.", "rev-vdW-DF2": "Converged in the same way at its own lattice constant (+0.2%), with a cutoff of 420 eV. Its points began at r²SCAN+rVV10's, and it had no search of its own for other sites or paths.", "PBEsol": "Converged in the same way at its own lattice constant (-0.9%), with a cutoff of 420 eV. Its points began at r²SCAN+rVV10's, and it had no search of its own for other sites or paths.", "HSE06+D3(BJ)": "Single points on r²SCAN+rVV10's structures, at 420 eV, with the search for lower electronic states. D3 has its published weights, under which its coefficients can jump along a path, so the barriers are HSE06's without it. Only each route's highest saddle was repeated.", "search": "The learned potential PET-MAD-S v1.6.0 and then PET-OMat-S v1.0.0, corrected to this case's 50 r²SCAN+rVV10 points, proposed the structures. From 6 unlike places it found 2 sites and traced 1 path between sites. Exchange with the surface's atoms isn't covered. Every energy here is DFT's, but which sites a saddle joins, and the stability of each point in other directions, rest on that corrected potential.", "left_out": "The energies have no zero-point or thermal part, and no spin–orbit coupling. The cell is neutral, and the surface has no defects but those named."}, "known_errors": ["Against 87 measured barriers on flat faces, mostly of metals, r²SCAN+rVV10's median error is 26% (0.08 eV), more often too high than too low, which misses our mark of 20%. Between cases that share an adatom or a substrate and differ by over 0.1 eV, it has the right order in 169 of 186 pairs, with a mean error of 47% of the mean difference. The measurements have errors too, and those of different laboratories sometimes differ severalfold. Only 9 of them aren't on metals (Ge(001), Si(001), TiO2(110), graphene), and there the median error is 31% (0.09 eV), or 26% in PBEsol.", "Against 26 measured adsorption energies of metal atoms, nearly all on metals, r²SCAN+rVV10's median error is 26% (0.53 eV; always guessing the measured median gives 15%), and it binds too strongly in 21. That misses our mark of 10%.", "A harder search from other starts, begun on another potential, was made for 10 random cases of this sort. It changed 1 of 8 barriers by over 0.03 eV (+0.03 eV), and 1 more had a value in only one of the searches. Rearranged structures are only met by chance, and it met one over 0.1 eV below the usual search's lowest in none of those cases. In one its lowest site was 0.4 eV (15%) higher.", "In 5 random cases on sheets, a wider cell changed barriers by a mean of 0.01 eV (2% of their mean size) and at most 0.02 eV, and adsorption energies by a mean of 0.03 eV (1% of their mean size) and at most 0.08 eV. In 1 case the larger cell gave no barrier."], "meanings": "An adsorption energy is from the clean slab and the free atom, and is negative where the atom binds. A barrier for hopping is the highest saddle on the lowest route that was found from the adatom's lowest site to a copy of it, less that site's energy. A structure counts as rearranged, and not as a site, if an atom of the slab has left its place, or if the adatom lies over 2 Å below where it would touch the slab from above (by covalent radii).", "doubts": ["Some of these results are doubtful; see the notes after them."], "energies_eV": {"barrier for hopping, in the easiest direction": {"r²SCAN+rVV10": 0.633, "HSE06": 0.593}, "adsorption energy": {"r²SCAN+rVV10": -1.984, "HSE06+D3(BJ)": -1.98}, "adsorption energy in the rearranged structure": {"r²SCAN+rVV10": -5.032}}, "agreement_between_methods": ["The barrier for hopping spans 0.156 eV among these 4 methods, or 24% of their mean size.", "The adsorption energy spans 0.524 eV among these 4 methods, or 26% of their mean size.", "They agree on the sign of each energy that more than one of them gives."], "routes_in_r²SCAN+rVV10": {"barrier for hopping, in the easiest direction": "Routes of this height span the whole plane. On the corrected potential one of them has 1 move, of 3.3 Å, and advances by (3.3, 0.0) Å."}, "sites_and_saddles_in_r²SCAN+rVV10": {"lowest site": {"place": "the site above W", "nearest_neighbours_A": "3 Se at 2.52, 1 W at 3.20", "height_over_the_clean_slab's_outermost_atom_A": 1.6, "most_displaced_atom_of_the_slab": "Se, by 0.12 Å", "adatom's_Bader_charge_e": 0.72, "adatom's_Hirshfeld_moment_muB": 3.02, "cell's_moment_muB": 5.0, "highest_filled_and_lowest_empty_level_at_the_sampled_k_points_from_the_vacuum_eV": {"r²SCAN+rVV10": [-4.27, -3.64], "HSE06+D3(BJ)": [-4.31, -3.3]}, "atoms_around_the_adatom_A": "Ta 0.00 0.00 0.00; Se -1.73 1.00 -1.54; Se 0.00 -2.00 -1.54; Se 1.74 1.00 -1.53; W 0.00 0.00 -3.20; Se 3.31 -1.91 -1.60; Se 0.00 3.83 -1.60; Se -3.31 -1.91 -1.60"}, "saddle of the hop": {"energy_over_the_lowest_site_eV": 0.633, "place": "0.6 Å from a hexagon's centre", "nearest_neighbours_A": "1 Se at 2.55, 1 Se at 2.56", "height_over_the_clean_slab's_outermost_atom_A": 1.9, "most_displaced_atom_of_the_slab": "Se, by 0.05 Å", "adatom's_Bader_charge_e": 0.59, "adatom's_Hirshfeld_moment_muB": 3.54, "cell's_moment_muB": 5.0, "highest_filled_and_lowest_empty_level_at_the_sampled_k_points_from_the_vacuum_eV": {"r²SCAN+rVV10": [-3.93, -3.56], "HSE06+D3(BJ)": [-3.97, -3.3]}, "adatom's_rough_share_of_the_motion_along_the_path": 0.94, "atoms_around_the_adatom_A": "Ta 0.00 0.00 0.00; Se -0.59 1.61 -1.89; Se 1.11 -1.33 -1.88; Se -2.17 -1.27 -1.86; Se 2.75 1.57 -1.87; W 1.11 0.62 -3.56"}, "rearranged structure": {"energy_over_the_lowest_site_eV": -3.048, "nearest_neighbours_A": "1 Se at 2.32, 2 Se at 2.65, 2 W at 2.67, 1 W at 3.17", "height_over_the_clean_slab's_outermost_atom_A": 0.26, "most_displaced_atom_of_the_slab": "Se, by 2.27 Å, with its neighbours 1 Ta at 2.32 Å", "adatom's_Bader_charge_e": 1.29, "adatom's_Hirshfeld_moment_muB": 0.29, "cell's_moment_muB": 1.0, "highest_filled_and_lowest_empty_level_at_the_sampled_k_points_from_the_vacuum_eV": {"r²SCAN+rVV10": [-5.36, -4.9]}, "atoms_around_the_adatom_A": "Ta 0.00 0.00 0.00; Se -1.08 -0.63 1.96; Se 2.62 -0.37 -0.25; Se 0.99 2.45 -0.25; W 1.00 -1.37 -2.07; W -0.69 1.55 -2.07; W -2.16 -1.25 -1.95; Se -2.29 2.46 -0.32; Se 0.98 -3.21 -0.32; W 2.65 1.53 -1.96; Se -0.62 -0.36 -3.72; Se -2.24 -3.16 -0.30; Se -3.86 -0.36 -0.30"}}, "clean_surface": {"band_edges_on_a_Γ_centred_3x3_mesh_from_the_vacuum_eV": {"r²SCAN+rVV10": [-5.35, -3.64], "HSE06+D3(BJ)": [-5.48, -3.44]}, "the_same_at_the_k_points_of_the_adatom's_runs,_which_can_miss_the_edges": {"r²SCAN+rVV10": [-5.51, -3.41], "HSE06+D3(BJ)": [-5.66, -3.18]}}, "free_atom": {"moment_muB": {"r²SCAN+rVV10": 3.0, "rev-vdW-DF2": 3.0, "PBEsol": 3.0, "HSE06+D3(BJ)": 3.0}}, "notes_on_the_results": {"doubts": ["The search met a structure in which the atom has gone beneath the surface, or displaced or reacted with its atoms, and which is 3.05 eV lower in r²SCAN+rVV10. So any barriers are those of a metastable adatom, and the barrier to that structure, which wasn't calculated, may be lower.", "In r²SCAN+rVV10 a path between sites that is lower than the hop leads down into a rearranged structure, on the corrected potential. It wasn't counted as a hop, so the atom may well sink or react before it hops, and no rates are given."]}, "run_times": ["r²SCAN+rVV10 scan of a sheet's lattice constant in the DFT code (3 atoms): 15 s on 8 vCPUs (AMD EPYC).", "r²SCAN+rVV10 relaxation of a clean slab (48 atoms): 190 s on 16 vCPUs (AMD EPYC).", "search for sites and paths on the learned potential PET-MAD-S v1.6.0 (49 atoms): 93 s on 8 vCPUs (AMD EPYC).", "r²SCAN+rVV10 single points that steer the search in the DFT code, 5 runs (49 atoms): 79 to 795 s each on 16 vCPUs (AMD EPYC, AMD EPYC 9755, Intel Xeon, Intel Xeon 6975P-C).", "search for sites and paths on the learned potential PET-OMat-S v1.0.0, corrected to the DFT points so far, 4 runs (49 atoms): 84 to 191 s each on 8 vCPUs (AMD EPYC).", "r²SCAN+rVV10 points that settle a minimum, and its search for lower states, in the DFT code, 3 runs (49 atoms): 292 to 785 s each on 16 vCPUs (AMD EPYC).", "r²SCAN+rVV10 points that settle a saddle, and its search for lower states, in the DFT code, 2 runs (49 atoms): 2,377 to 6,885 s each on 16 vCPUs (AMD EPYC, Intel Xeon).", "r²SCAN+rVV10 single point of a clean slab, with the search for lower states, in the DFT code (48 atoms): 168 s on 16 vCPUs (AMD EPYC).", "r²SCAN+rVV10 states of a free atom in the DFT code (1 atoms): 49 s on 8 vCPUs (AMD EPYC).", "r²SCAN+rVV10 single point of a clean slab, for its band edges, in the DFT code (48 atoms): 8 s on one H200.", "r²SCAN+rVV10 single points for the adatom's vibrations in the DFT code, 2 runs (49 atoms): 349 to 367 s each on 16 vCPUs (AMD EPYC 9755, Intel Xeon 6975P-C).", "rev-vdW-DF2 scan of a sheet's lattice constant in the DFT code (3 atoms): 22 s on 8 vCPUs (AMD EPYC).", "rev-vdW-DF2 relaxation of a clean slab, 2 runs (48 atoms): 28 to 226 s each on 16 vCPUs (Intel Xeon).", "rev-vdW-DF2 single point of a clean slab, with the search for lower states, in the DFT code (48 atoms): 161 s on 16 vCPUs (Intel Xeon).", "rev-vdW-DF2 states of a free atom in the DFT code (1 atoms): 31 s on 8 vCPUs (AMD EPYC).", "rev-vdW-DF2 points that settle a minimum, and its search for lower states, in the DFT code (49 atoms): 268 s on 16 vCPUs (Intel Xeon).", "rev-vdW-DF2 points that settle a saddle, and its search for lower states, in the DFT code (49 atoms): 221 s on 16 vCPUs (AMD EPYC).", "PBEsol scan of a sheet's lattice constant in the DFT code (3 atoms): 18 s on 8 vCPUs (AMD EPYC).", "PBEsol relaxation of a clean slab, 2 runs (48 atoms): 20 to 72 s each on 16 vCPUs (AMD EPYC, Intel Xeon).", "PBEsol single point of a clean slab, with the search for lower states, in the DFT code (48 atoms): 121 s on 16 vCPUs (Intel Xeon).", "PBEsol states of a free atom in the DFT code (1 atoms): 16 s on 8 vCPUs (AMD EPYC).", "PBEsol points that settle a minimum, and its search for lower states, in the DFT code (49 atoms): 216 s on 16 vCPUs (Intel Xeon).", "PBEsol points that settle a saddle, and its search for lower states, in the DFT code (49 atoms): 225 s on 16 vCPUs (Intel Xeon).", "HSE06+D3(BJ) single point of a clean slab, with the search for lower states, in the DFT code (48 atoms): 1,375 s on 32 vCPUs (AMD EPYC 9755).", "HSE06+D3(BJ) states of a free atom in the DFT code (1 atoms): 51 s on 8 vCPUs (AMD EPYC).", "HSE06+D3(BJ) single point of a clean slab, for its band edges, in the DFT code (48 atoms): 103 s on 32 vCPUs (AMD EPYC 9755).", "HSE06+D3(BJ) single points, with the search for lower states, in the DFT code (49 atoms): 97 s on one H100."]}